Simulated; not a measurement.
{"formula": "Ti3VMo4", "space_group": "Immm", "property": "plasma frequency and Fermi velocity", "method": {"name": "r²SCAN", "program": "The DFT code and BoltzTraP2 26.3.1", "known_error": "In our tests on 28 metals, its plasma frequencies missed the measured ones by 13% in the median and were mostly too high, most of all in the magnets Fe and FeSn, at 1.7 and 2.6 times the measured."}, "notes": ["BoltzTraP2 interpolated the bands from 16196 irreducible k-points. The sums over the Fermi surface are at 300 K, without spin–orbit coupling. The plasma frequency is Drude's, unscreened. All electrons are taken to have one mean free path λ, which isn't calculated. Correlations that make electrons heavier are left out."], "values": {"plasma_frequency_eV": 5.82, "rms_fermi_velocity_1e5_m_per_s": 4.09, "resistivity_times_mean_free_path_1e-16_ohm_m2": 6.73, "lowest_plasma_frequency_eV": 5.37, "highest_plasma_frequency_eV": 6.17, "resistivity_times_mean_free_path_along_best_axis_1e-16_ohm_m2": 6.08, "resistivity_times_mean_free_path_along_worst_axis_1e-16_ohm_m2": 7.56}, "structure": {"cell": {"a": 3.14, "b": 4.623, "c": 17.035}, "sites": [["Ti", "2a", 0, 0, 0], ["Ti", "4i", 0, 0, 0.2492], ["V", "2c", 0.5, 0.5, 0], ["Mo", "4j", 0.5, 0, 0.1243], ["Mo", "4j", 0.5, 0, 0.3798]], "relaxed_in": "r²SCAN", "starting_structure": "a calculated one from the Alexandria database"}, "ground_state": {"method": "r²SCAN", "program": "dft", "energy_above_hull_meV_per_atom": 57, "magnetic_order": "none"}, "notes_on_the_results": {"notes": ["The plasma frequency is 6.17 eV along a, 5.88 along b and 5.37 along c, with a root mean square of 5.82. On their own k-mesh, these sums have 1.19 states per eV and atom at the Fermi level.", "The resistivity times λ is 6.08 × 10⁻¹⁶ Ω m² along a, 6.71 along b and 7.56 along c, with a harmonic mean of 6.73."]}, "run_times": {"this_property": ["r²SCAN single point with band energies (8 atoms, 400 k-points, bands at 103 k-points): 31 s on 4 vCPUs (Intel Xeon).", "r²SCAN single point with band energies, 23 runs (8 atoms, 400 k-points): from 11 s (bands at 320 k-points) to 46 s (bands at 1,620 k-points) on 16 vCPUs (Intel Xeon), summing to 9.2 min.", "BoltzTraP2, band interpolation and Boltzmann transport, 4 runs (8 atoms, 10 bands): from 7 s (103 irreducible k-points) to 25 s (1,872 irreducible k-points) on 4 vCPUs (Intel Xeon), summing to 51 s.", "BoltzTraP2, band interpolation and Boltzmann transport, 2 runs (8 atoms, 10 bands): 1.7 min (5,741 irreducible k-points) and 20 min (16,196 irreducible k-points) on 32 vCPUs (Intel Xeon).", "Together these used 14 vCPU-hours."]}}